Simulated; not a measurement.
{"formula": "Sr3Ca4Sn3N2", "space_group": "Cmmm", "property": "Mössbauer parameters", "of": {"nucleus": "119Sn"}, "method": {"name": "r²SCAN", "program": "dft", "known_error": "In our tests its isomer shifts missed 27 measured ones by 0.12 mm/s on average, and its splittings were typically a quarter off, and too large for tin(II)."}, "notes": ["The parameters are for atoms at rest. Velocities are for the γ ray of 23.87 keV. The splitting has the sign of eQVzz, for the excited level's tabulated quadrupole moment Q of −132 mb (Stone, IAEA, INDC(NDS)-0833, 2021). A site's number counts its element's sites in the structure's order.", "The isomer shift is against CaSnO₃ or SnO₂, from the density at the nucleus by a straight line that is fitted to the measured shifts of 27 sites. How well it ranks similar crystals hasn't been tested.", "Spin–orbit coupling is left out, which can move the gradients at and beside Sn. In our tests it moved some heavy elements' by next to nothing, and Bi's in Bi₂Se₃ by over half."], "structure": {"cell": {"a": 4.87, "b": 25.689, "c": 5.04}, "sites": [["Sr", "2a", 0, 0, 0], ["Sr", "4i", 0, 0.1971, 0], ["Ca", "4i", 0, 0.4037, 0], ["Ca", "4j", 0, 0.0924, 0.5], ["Sn", "2c", 0.5, 0, 0.5], ["Sn", "4j", 0, 0.2902, 0.5], ["N", "4i", 0, 0.1024, 0]], "relaxed_in": "r²SCAN", "starting_structure": "a calculated one from the Open Quantum Materials Database"}, "values": {"sites": {"Sn1": {"isomer_shift_mm_per_s": 1.7, "quadrupole_splitting_mm_per_s": -0.73, "Vzz_1e21_V_per_m2": 8.66, "asymmetry": 0.29, "Vzz_axis": "along b"}, "Sn2": {"isomer_shift_mm_per_s": 2.06, "quadrupole_splitting_mm_per_s": 2.58, "Vzz_1e21_V_per_m2": -30.8, "asymmetry": 0.25, "Vzz_axis": "along c"}}, "mean_isomer_shift_mm_per_s": 1.94}, "ground_state": {"method": "r²SCAN", "program": "dft", "energy_above_hull_meV_per_atom": 20, "magnetic_order": "none"}, "notes_on_the_results": {"notes": ["By Löwdin's projections, Sn1's valence shell holds 1.34 s and 3.51 p electrons, of which the p orbital along the axis of Vzz holds 1.16 electrons, and the two across it 1.18 each on average; Sn2's valence shell holds 1.40 s and 2.94 p electrons, of which the p orbital along the axis of Vzz holds 1.24 electrons, and the two across it 0.85 each on average. These counts move charge from anions to cations, so they compare only between sites with like neighbours, and to about 0.03 electron. In our tests such counts followed large changes of a gradient, but not always those of about 10%. In a few test crystals an s electron was worth about +3.6 mm/s of shift, and a p electron −0.4."]}, "run_times": {"this_property": ["r²SCAN single point with electric field gradients, 2 runs (12 atoms): 8 s (640 k-points) and 10 s (280 k-points) on 16 vCPUs.", "r²SCAN single point (12 atoms, 280 k-points): 11 s on 16 vCPUs (Intel Xeon).", "Together these used 7.7 vCPU-minutes."]}}